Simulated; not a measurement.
{"material": "amorphous SiO₂/largely crystalline HfO₂ with an oxide layer of 75% Tm and 25% C", "family": "dipole layers between amorphous silica and largely crystalline hafnia", "design": {"dopant": "Tm", "codopant": "C", "share": 25}, "added_cations_1e14_per_cm2": {"C": 1.81, "Tm": 5.44}, "method": "Learned potentials made this structure. NEP89 quenched the two films, and PET-MAD relaxed them, and then, with every mass set to 25 u, melted the middle of the stack at 5000 K, held it at 3200 K for 4.5 ps, cooled it to 1400 K in 9 ps and then to 100 K, and relaxed it. r²SCAN in our DFT code at 500 eV (PAW, Γ point, dipole correction) then relaxed it for up to 12 steps, towards 0.12 eV/Å. Atoms tagged 0 stayed where the potentials put them, and those tagged 2 moved as one body. The undoped stacks' and crystalline oxides' values were calculated beforehand in our DFT code, with the same PAW files. A threshold shift is the vacuum step of a blank, which is the same stack with a layer of HfO₂, less this stack's. The learned potential is poor for open 4f shells, so it melted Lu in place of Tm, and only the DFT relaxation tells the two apart. There Tm is trivalent, with its 4f electrons held in the core, so their levels are left out of the gap. In trials with C alone, no chain of bonds joined the silica to the hafnia in 12 of 16 cells. The shift of such a cell is that of two separate faces with the oxide between them, and not of a bonded gate stack. About half of the carbon was free CO₂.", "check_against_measurements": "This method missed its check: for six elements, differences between mean shifts were 0.32 V off, where 0.25 was allowed and predicting no change gives 0.44. That supports a large change's direction, and not its size. The other quantities are unchecked. No measured shift was compared for C. No measured shift was compared for Tm.", "limits": "There is no silicon channel, gate metal or fixed charge, and the layer was put at the interface by hand. The potentials have no explicit long-range electrostatics. PET-MAD's energies favour large dipoles more than r²SCAN's do, so it probably exaggerates differences between layers. The slab's free faces can set its gap. The melt's height is fixed by an assumed volume for each oxide, which the added thickness mostly repeats.", "note": "This is one small glass. Its step scatters from glass to glass by 0.6 to 1.2 V, depending on the layer, so only the mean of many is a prediction. A state's shares are as our DFT code divides it among the atoms, and another division would give other shares.", "caution": "Some of these results are doubtful; see the notes after them.", "zero_of_the_shifts": "The blank only adds HfO₂ to HfO₂, which should shift nothing, yet its vacuum step lies 0.26 ± 0.05 V from that of the stack with no layer, for an unknown cause. So the zero of these shifts is unsure by about that much, and those from the blank were mostly more negative than the measured ones.", "threshold_shift_of_all_cells_V": {"mean": -0.318, "standard_error": 0.092, "cells": 124, "mean_from_the_stack_with_no_layer": -0.047}, "r2SCAN": {"vacuum_step_hafnia_less_silica_eV": -1.225, "slab_gap_eV": 4.161, "highest_filled_state_shares": {"Si": 0.02, "O": 0.95, "Hf": 0.0, "Tm": 0.03, "C": 0.0}, "lowest_empty_state_shares": {"Si": 0.0, "O": 0.4, "Hf": 0.6, "Tm": 0.0, "C": 0.0}, "threshold_shift_V": -0.016, "largest_force_left_eV_per_angstrom": 0.118, "dopants": {"C": {"effective_coordination_number": 2.81, "oxygen_bond_angstrom": 1.278, "share_of_its_oxygens_on_Si": 0.0, "share_of_its_oxygens_on_Hf": 0.5}, "Tm": {"effective_coordination_number": 4.57, "oxygen_bond_angstrom": 2.174, "share_of_its_oxygens_on_Si": 0.62, "share_of_its_oxygens_on_Hf": 0.24}}, "Si_O_Si_bridges": 41, "oxygens_on_one_Si": 14, "O_O_bonds": 0}, "structure_from_the_learned_potentials": {"cell_angstrom": [10.5, 10.5, 29.0], "elements": "Si Si O O O O Si Si O Si Si Si O O Si O O O O O Si Si Si O Si Si O O Si Si O Si O O O O O Si Si O O O O O O O O O O O Si O Si O O O Si O O O Si O O O O O O O O Si Si O O O O O Hf Hf Hf O O O Hf O O O O O Hf O Hf O Hf O O O O Hf O O Hf O Hf Hf Hf O O Hf Hf O Hf O O O O O Hf O O O O O Hf Hf Hf O Hf O Hf O O O O O O Hf O O O O O Hf O Hf O O O Tm Tm O O Tm C Tm O O O Tm O C O O O O Tm", "tags": "111011101000100000101010100111110001000011100110010010100101111001100101112111111212122221212121122212221112112222121112212121122211112222221121111111111111111111111", "positions_angstrom": [[2.916, 10.301, 12.583], [8.122, 1.06, 9.046], [1.759, 5.682, 9.381], [2.651, 1.291, 7.051], [0.174, 3.375, 13.266], [6.631, 10.442, 11.408], [5.271, 0.618, 16.932], [8.625, 1.405, 5.942], [2.357, 6.351, 12.141], [2.862, 2.906, 6.982], [1.826, 6.92, 8.334], [10.411, 3.842, 5.892], [4.946, 6.761, 12.224], [6.499, 3.457, 7.215], [7.624, 4.631, 7.259], [4.256, 3.054, 6.06], [7.015, 5.874, 6.435], [8.949, 10.359, 5.519], [5.2, 1.944, 16.065], [7.37, 8.236, 5.393], [5.989, 0.638, 12.733], [3.783, 0.12, 7.089], [2.658, 4.339, 9.785], [3.461, 9.398, 6.058], [8.022, 9.685, 11.068], [7.291, 8.768, 8.6], [8.755, 1.414, 7.585], [9.523, 0.957, 13.745], [8.568, 10.128, 13.884], [8.065, 3.998, 10.16], [6.996, 0.176, 13.923], [3.728, 6.478, 11.235], [2.096, 7.242, 5.188], [6.136, 8.044, 7.71], [7.091, 1.838, 5.456], [10.369, 4.655, 15.821], [9.135, 4.276, 6.805], [0.604, 6.722, 5.676], [6.324, 7.329, 6.246], [3.176, 3.6, 8.44], [1.958, 1.053, 12.791], [4.485, 0.137, 12.897], [7.668, 2.454, 9.706], [7.843, 4.937, 8.823], [9.776, 2.42, 5.31], [7.718, 8.364, 10.123], [1.634, 8.367, 9.07], [1.421, 3.504, 6.475], [3.222, 7.095, 7.511], [9.021, 0.326, 10.266], [3.409, 7.758, 6.033], [8.639, 8.682, 7.64], [6.672, 3.684, 12.842], [4.869, 7.239, 5.524], [2.509, 9.062, 13.5], [10.0, 7.893, 5.411], [8.78, 8.806, 5.992], [2.731, 9.967, 10.964], [7.026, 10.352, 8.847], [7.073, 4.354, 11.423], [5.443, 6.338, 13.7], [8.791, 9.337, 12.432], [1.752, 3.518, 10.833], [5.224, 0.85, 6.864], [3.758, 9.966, 8.55], [4.298, 6.554, 14.811], [3.825, 7.722, 10.18], [0.204, 5.249, 5.055], [0.657, 6.54, 7.293], [3.013, 9.047, 9.691], [5.748, 2.313, 6.343], [9.555, 4.092, 10.735], [5.626, 4.662, 13.684], [8.698, 0.694, 18.308], [7.909, 2.531, 23.94], [1.001, 2.535, 20.204], [10.024, 7.815, 19.78], [4.811, 4.237, 19.727], [4.761, 7.699, 19.792], [3.41, 7.728, 18.152], [7.144, 5.901, 16.511], [2.659, 6.035, 23.933], [7.43, 6.046, 18.489], [10.35, 2.534, 23.882], [6.766, 7.157, 13.973], [7.911, 6.029, 23.935], [2.652, 9.534, 23.937], [10.304, 7.786, 21.926], [9.055, 7.782, 23.512], [8.998, 2.508, 20.091], [6.468, 9.53, 22.412], [1.383, 10.122, 16.454], [9.056, 0.78, 23.514], [0.964, 6.061, 20.224], [7.582, 4.277, 22.123], [3.35, 4.318, 18.11], [8.903, 9.512, 20.131], [3.802, 0.782, 23.512], [5.054, 0.781, 21.928], [7.584, 0.778, 22.126], [2.075, 2.799, 18.489], [5.055, 7.78, 21.925], [3.802, 7.783, 23.509], [3.805, 4.283, 23.514], [10.032, 0.743, 19.854], [6.196, 9.607, 20.25], [3.621, 2.421, 19.771], [1.219, 6.035, 22.406], [7.437, 9.538, 18.625], [8.916, 6.158, 20.048], [6.469, 6.029, 22.411], [7.583, 7.782, 22.124], [5.054, 4.281, 21.929], [10.306, 0.782, 21.927], [3.628, 5.984, 19.95], [10.351, 6.034, 23.879], [2.144, 6.057, 18.472], [6.152, 0.961, 18.354], [6.165, 2.537, 20.295], [2.332, 7.786, 22.118], [2.334, 0.785, 22.121], [3.645, 9.516, 20.022], [6.468, 2.528, 22.412], [7.623, 2.558, 18.556], [1.216, 9.535, 22.407], [0.85, 4.349, 18.345], [4.789, 0.761, 19.878], [10.347, 9.535, 23.882], [1.219, 2.534, 22.409], [2.657, 2.534, 23.938], [7.946, 2.677, 16.563], [0.975, 9.587, 20.188], [8.611, 4.351, 18.441], [6.137, 9.764, 16.624], [5.093, 9.53, 23.88], [9.056, 4.279, 23.51], [5.099, 2.53, 23.886], [5.101, 6.034, 23.885], [7.904, 9.531, 23.945], [2.333, 4.284, 22.123], [6.147, 5.93, 20.197], [10.004, 4.378, 19.867], [10.305, 4.28, 21.924], [2.277, 9.354, 18.509], [0.947, 1.88, 16.383], [0.92, 7.808, 18.314], [8.769, 9.155, 15.123], [0.574, 4.929, 11.991], [6.355, 3.871, 15.882], [8.587, 7.896, 18.121], [1.128, 0.804, 18.289], [2.437, 7.189, 14.193], [1.112, 0.739, 16.891], [0.26, 1.755, 12.04], [3.834, 0.324, 17.788], [7.761, 3.536, 14.031], [5.978, 2.251, 12.568], [7.173, 7.965, 15.784], [6.157, 7.788, 18.396], [0.634, 5.546, 15.41], [0.595, 5.975, 14.169], [6.098, 4.11, 18.187], [1.544, 6.126, 16.16], [3.951, 5.047, 10.48], [9.505, 2.784, 15.006]]}, "structure_after_r2SCAN": {"cell_angstrom": [10.5, 10.5, 29.0], "elements": "Si Si O O O O Si Si O Si Si Si O O Si O O O O O Si Si Si O Si Si O O Si Si O Si O O O O O Si Si O O O O O O O O O O O Si O Si O O O Si O O O Si O O O O O O O O Si Si O O O O O Hf Hf Hf O O O Hf O O O O O Hf O Hf O Hf O O O O Hf O O Hf O Hf Hf Hf O O Hf Hf O Hf O O O O O Hf O O O O O Hf Hf Hf O Hf O Hf O O O O O O Hf O O O O O Hf O Hf O O O Tm Tm O O Tm C Tm O O O Tm O C O O O O Tm", "tags": "111011101000100000101010100111110001000011100110010010100101111001100101112111111212122221212121122212221112112222121112212121122211112222221121111111111111111111111", "positions_angstrom": [[3.058, 10.376, 12.558], [8.146, 1.04, 9.039], [1.788, 5.697, 9.405], [2.651, 1.291, 7.051], [0.356, 3.486, 13.16], [6.794, 10.485, 11.358], [5.497, 0.72, 16.741], [8.625, 1.405, 5.942], [2.58, 6.375, 12.104], [2.862, 2.906, 6.982], [1.826, 6.92, 8.334], [10.411, 3.842, 5.892], [5.195, 6.78, 12.06], [6.499, 3.457, 7.215], [7.624, 4.631, 7.259], [4.256, 3.054, 6.06], [7.015, 5.874, 6.435], [8.949, 10.359, 5.519], [5.417, 2.037, 15.866], [7.37, 8.236, 5.393], [6.144, 0.678, 12.673], [3.783, 0.12, 7.089], [2.74, 4.38, 9.774], [3.461, 9.398, 6.058], [8.155, 9.677, 11.025], [7.291, 8.768, 8.6], [8.755, 1.414, 7.585], [9.713, 1.022, 13.618], [8.757, 10.202, 13.797], [8.166, 3.987, 10.12], [7.178, 0.232, 13.843], [3.911, 6.51, 11.155], [2.096, 7.242, 5.188], [6.136, 8.044, 7.71], [7.091, 1.838, 5.456], [10.576, 4.749, 15.694], [9.135, 4.276, 6.805], [0.604, 6.722, 5.676], [6.324, 7.329, 6.246], [3.176, 3.6, 8.44], [2.188, 1.186, 12.787], [4.652, 0.13, 12.82], [7.741, 2.441, 9.715], [7.843, 4.937, 8.823], [9.776, 2.42, 5.31], [7.775, 8.356, 10.106], [1.65, 8.361, 9.093], [1.421, 3.504, 6.475], [3.222, 7.095, 7.511], [9.119, 0.278, 10.16], [3.409, 7.758, 6.033], [8.639, 8.682, 7.64], [6.817, 3.708, 12.765], [4.869, 7.239, 5.524], [2.64, 9.137, 13.47], [10.0, 7.893, 5.411], [8.78, 8.806, 5.992], [2.753, 10.01, 10.956], [7.026, 10.352, 8.847], [7.187, 4.396, 11.36], [5.762, 6.408, 13.521], [8.957, 9.353, 12.372], [1.869, 3.569, 10.85], [5.224, 0.85, 6.864], [3.758, 9.966, 8.55], [4.719, 6.825, 14.685], [3.91, 7.777, 10.139], [0.204, 5.249, 5.055], [0.657, 6.54, 7.293], [3.029, 9.065, 9.695], [5.748, 2.313, 6.343], [9.674, 4.072, 10.655], [5.795, 4.724, 13.599], [8.943, 0.788, 18.119], [8.171, 2.622, 23.733], [1.275, 2.617, 20.002], [10.279, 7.904, 19.576], [5.06, 4.325, 19.535], [5.026, 7.793, 19.573], [3.665, 7.816, 17.944], [7.398, 5.971, 16.347], [2.921, 6.126, 23.727], [7.705, 6.14, 18.315], [10.612, 2.624, 23.676], [7.165, 7.117, 13.715], [8.173, 6.12, 23.728], [2.914, 9.625, 23.731], [10.566, 7.877, 21.719], [9.317, 7.874, 23.306], [9.27, 2.587, 19.908], [6.73, 9.621, 22.206], [1.686, 10.21, 16.251], [9.318, 0.871, 23.308], [1.23, 6.148, 20.027], [7.844, 4.368, 21.916], [3.612, 4.404, 17.922], [9.156, 9.604, 19.929], [4.064, 0.873, 23.306], [5.317, 0.872, 21.721], [7.846, 0.869, 21.92], [2.345, 2.872, 18.29], [5.317, 7.871, 21.719], [4.065, 7.874, 23.303], [4.067, 4.374, 23.308], [10.286, 0.827, 19.654], [6.46, 9.696, 20.028], [3.887, 2.511, 19.579], [1.481, 6.126, 22.2], [7.704, 9.624, 18.405], [9.19, 6.243, 19.866], [6.731, 6.12, 22.205], [7.845, 7.873, 21.918], [5.317, 4.372, 21.723], [10.568, 0.873, 21.72], [3.896, 6.08, 19.751], [10.614, 6.126, 23.673], [2.407, 6.136, 18.285], [6.387, 1.074, 18.149], [6.429, 2.625, 20.102], [2.595, 7.877, 21.912], [2.596, 0.876, 21.914], [3.902, 9.602, 19.815], [6.73, 2.619, 22.206], [7.869, 2.646, 18.398], [1.478, 9.626, 22.201], [1.118, 4.418, 18.153], [5.04, 0.846, 19.676], [10.609, 9.626, 23.675], [1.481, 2.625, 22.203], [2.92, 2.625, 23.732], [8.163, 2.764, 16.413], [1.232, 9.671, 19.987], [8.859, 4.434, 18.277], [6.341, 9.859, 16.45], [5.356, 9.621, 23.674], [9.318, 4.37, 23.303], [5.362, 2.621, 23.68], [5.363, 6.125, 23.679], [8.166, 9.622, 23.739], [2.596, 4.375, 21.916], [6.411, 6.031, 20.002], [10.273, 4.458, 19.668], [10.567, 4.371, 21.718], [2.525, 9.436, 18.31], [1.238, 1.966, 16.177], [1.175, 7.889, 18.109], [8.931, 9.246, 15.055], [0.654, 5.079, 11.926], [6.561, 3.96, 15.75], [8.846, 7.971, 17.953], [1.36, 0.884, 18.083], [2.725, 7.246, 14.126], [1.389, 0.821, 16.689], [0.523, 1.883, 11.911], [4.064, 0.446, 17.609], [7.949, 3.568, 13.9], [6.094, 2.29, 12.508], [7.283, 8.0, 15.585], [6.406, 7.866, 18.158], [0.849, 5.624, 15.278], [0.788, 6.093, 14.057], [6.342, 4.195, 18.01], [1.822, 6.153, 16.004], [4.076, 5.094, 10.363], [9.721, 2.848, 14.884]]}, "notes_on_the_results": {"known_limit": "Where our DFT code holds a lanthanide's 4f shell in the core, it uses pslibrary's PAW files with an added f projector. That projector was set by agreement with VASP, so a repeat in VASP isn't wholly independent. "}, "run_times": ["melt and quench of 2 cells with the learned potential PET-MAD, 64 runs (165 atoms): 2,733 to 6,020 s each on 4 vCPUs (AMD EPYC).", "r²SCAN relaxation in our DFT code, 126 runs (165 atoms): 150 to 1,183 s each on 16 vCPUs (AMD EPYC, Intel Xeon).", "HSE06 single point in our DFT code, 4 runs (165 atoms): 540 to 1,807 s each on 16 vCPUs (AMD EPYC, Intel Xeon)."]}